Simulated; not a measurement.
{"material": "TaMoN on Cd₂SeTe(110)", "family": "metallic compounds on III–V and II–VI semiconductors", "design": {"semiconductor": "Cd2SeTe", "face": "(110)", "contact": "TaMoN"}, "name": "TaMoN on Cd₂SeTe(110)", "semiconductor": "Cd2SeTe", "semiconductor_face": "(110)", "contact": "TaMoN", "contact_structure": "relaxed from COD 1525430", "contact_space_group": "P4/nmm", "spin": "none, so any magnetic order is left out", "terminating_element": null, "segregated_element": null, "method": "Periodic cells of alternating semiconductor and contact, each with two interfaces and its own orientation of the contact, which takes the strain. The learned potential PET-MAD chose each cell's endings and arrangement. Our DFT code then relaxed all but the semiconductor's middle in r²SCAN (PAW, 480 eV). A barrier joins r²SCAN's Fermi level to the bulk's HSE06 band edges through the electrostatic potential in that middle, with spin–orbit coupling in the valence edge. It and the interface energy are means of the cell's two interfaces. The interface energy is against the bulk semiconductor and the strained contact, whose strain energy is the learned potential's, at the chemical potentials given, which are in the middle of any range that is left free, and against the pure element for any added atoms. That with no reservoir has each cell at the potentials that favour it least, of those that the two crystals allow with the difference between the two mixed elements held as given. A relaxation has settled once its forces are under 0.12 eV/Å and the next step promises under 0.03 eV, or once they are under 0.35 eV/Å and two steps have gained under 0.03 eV.", "check_against_measurements": {"summary": "This method failed its comparison with measurements on such contacts. Against 47 published barriers of cleanly laid contacts on III–V crystals, nearly all pure metals and two on an antimony-covered face, it was 0.30 eV off (root mean square), and 0.19 eV too low on average. The difference between two contacts on one crystal was 0.22 eV off, which is worse than the 0.17 eV of predicting none, though the difference between two semiconductors under one metal did beat that. These compounds, the ordered alloys and interface energies are unchecked. So these values are this method's, and aren't known to be a real contact's.", "properties": {}}, "notes": ["with one cell, the barrier is that of the arrangement found, and another search could give a different one", "every interface is clean and at 0 K; the search lets the outer 3 to 4 Å of each crystal mix, which for a reactive metal can take up most or all of the contact, as that may be only 11 Å thick", "the search is short and can miss the lowest arrangement, and the barriers have no image lowering or band bending", "the k-mesh is shifted to leave out the zone's centre, so states at a band's very edge aren't sampled; a negative barrier means that the Fermi level lies in the band, and its size is rough", "VASP supplied the band edges' small steps from the k-mesh to the true extrema, and the spin–orbit shift", "the two mixed elements' chemical potentials differ as the energies of formation of CdSe and CdTe do, or as nearly as the contact allows", "Cd₂SeTe is an ordered crystal, which stands for the alloy with equal parts", "a parent compound's calculated gap is 0.2 to 0.4 eV too narrow, so this crystal's is probably narrower than the real alloy's", "the comparison with measurements above has no II–VI crystal; in a separate one, electron barriers on ZnS, ZnTe and CdTe were nearly 0.4 eV too low"], "caution": "Some of these results are doubtful; see the notes after them.", "electron_barrier_eV": -0.02, "hole_barrier_eV": 1.12, "hse06_band_gap_eV": 1.1, "interface_energy_J_per_m2": 0.45, "interface_energy_with_no_reservoir_J_per_m2": 2.48, "values_are": "means over the cells", "cells_without_a_result": 0, "barrier_standard_error_eV": 0.19, "barrier_standard_error_is": "from the difference between a cell's two interfaces", "chemical_potentials_against_the_elements_eV": {"Cd": -0.55, "Se": -0.95, "Te": -0.55, "Ta": -0.89, "Mo": -0.89, "N": -0.89}, "cells": [{"contact_face": "(001)", "contact_strains_percent": [2.8, -2.5], "area_angstrom2": 56.9, "formula": "Cd20Mo24N36Se12Ta33Te10", "electron_barrier_eV": -0.02, "hole_barrier_eV": 1.12, "interface_energy_J_per_m2": 0.45, "rough_electron_barriers_at_the_semiconductors_upper_and_lower_faces_from_the_field_in_its_middle_eV": [-0.21, 0.16], "k_mesh": [4, 4, 1], "largest_force_eV_per_angstrom": 0.106, "relaxation_settled": true, "thickest_mixed_layer_angstrom": 0.0, "contact_atoms": 93, "contact_atoms_over_3.6_angstrom_from_the_semiconductors": 73, "structure_from_the_learned_potential": {"lattice_angstrom": [[0.0, 6.324, 0.0], [-9.002, 0.0, 0.0], [1.501, -1.444, 43.689]], "species": ["Ta", "Ta", "Ta", "Ta", "Ta", "Ta", "N", "N", "N", "N", "N", "N", "N", "N", "N", "N", "Ta", "N", "N", "Ta", "Ta", "Ta", "Cd", "Se", "Se", "Te", "Te", "Cd", "Cd", "Se", "Cd", "Se", "Cd", "Cd", "Te", "Cd", "Te", "Se", "Cd", "Se", "Cd", "Cd", "Te", "Cd", "Te", "Se", "Cd", "Se", "Cd", "Cd", "Te", "Cd", "Te", "Se", "Cd", "Se", "Cd", "Cd", "Cd", "Te", "Te", "Se", "Se", "Cd", "Ta", "Ta", "N", "N", "N", "N", "N", "N", "Ta", "Ta", "Ta", "N", "N", "N", "N", "N", "N", "Ta", "Ta", "Ta", "Ta", "Ta", "Ta", "Mo", "Mo", "Mo", "Mo", "Mo", "Mo", "Mo", "Mo", "Mo", "Mo", "Mo", "Mo", "Ta", "Ta", "Ta", "Ta", "Ta", "Ta", "N", "N", "N", "N", "N", "N", "N", "N", "N", "N", "N", "N", "Ta", "Ta", "Ta", "Ta", "Ta", "Ta", "Mo", "Mo", "Mo", "Mo", "Mo", "Mo", "Mo", "Mo", "Mo", "Mo", "Mo", "Mo"], "cartesian_positions_angstrom": [[-3.778, 3.061, -15.146], [-0.739, 3.062, -15.145], [-3.785, -0.082, -15.134], [-0.732, -0.082, -15.135], [-6.758, -0.028, -15.072], [-6.76, 3.011, -15.052], [-2.258, 4.66, -14.94], [-2.258, 1.481, -14.908], [-5.254, 4.658, -14.886], [-8.265, 4.659, -14.882], [-5.267, 1.49, -14.892], [-8.249, 1.49, -14.891], [-3.621, 3.116, -13.009], [-0.898, 3.118, -13.011], [-3.631, -0.15, -12.962], [-0.885, -0.147, -12.96], [-2.257, 1.491, -12.916], [-6.759, 3.328, -12.874], [-6.757, 5.99, -12.788], [-5.188, 4.671, -12.753], [-8.317, 4.672, -12.748], [-2.254, 4.629, -12.393], [-6.756, 1.542, -11.652], [-0.336, 4.397, -10.458], [-4.172, 4.398, -10.457], [-2.254, 1.593, -9.45], [-6.757, 1.472, -8.937], [-4.378, 0.004, -8.648], [-0.131, 0.002, -8.646], [-4.445, 4.638, -6.632], [-6.755, 3.325, -6.731], [-0.065, 4.637, -6.631], [-2.257, 3.055, -6.95], [-4.501, 6.213, -4.5], [-6.751, 1.58, -4.5], [0.0, 6.213, -4.5], [-2.25, 1.58, -4.5], [-4.501, 4.744, -2.25], [-6.751, 3.273, -2.25], [0.0, 4.744, -2.25], [-2.25, 3.273, -2.25], [-4.501, 6.213, 0.0], [-6.751, 1.58, 0.0], [0.0, 6.213, 0.0], [-2.25, 1.58, 0.0], [-4.501, 4.744, 2.25], [-6.751, 3.273, 2.25], [0.0, 4.744, 2.25], [-2.25, 3.273, 2.25], [-4.501, 6.213, 4.5], [-6.751, 1.58, 4.5], [0.0, 6.213, 4.5], [-2.25, 1.58, 4.5], [-4.486, 4.668, 6.661], [-6.754, 3.186, 6.85], [-0.021, 4.667, 6.661], [-2.253, 3.143, 6.862], [-4.692, 0.135, 8.572], [-8.816, 0.133, 8.572], [-2.254, 1.471, 9.223], [-6.756, 1.794, 9.31], [-4.767, 4.58, 10.534], [-8.751, 4.578, 10.535], [-2.259, 3.915, 10.736], [-8.364, 4.809, 12.987], [-5.145, 4.78, 12.989], [-6.753, -0.05, 13.027], [-6.752, 3.264, 13.123], [-0.712, 0.136, 13.174], [-3.795, 0.133, 13.18], [-3.792, 3.081, 13.194], [-0.709, 3.081, 13.201], [-5.36, 1.6, 13.226], [-8.148, 1.606, 13.227], [-2.253, 1.585, 13.237], [-8.265, 4.774, 15.163], [-5.241, 4.776, 15.165], [-2.254, 4.781, 15.205], [-2.252, 1.61, 15.204], [-5.251, 1.622, 15.214], [-8.252, 1.622, 15.213], [-0.795, 3.255, 15.405], [-3.725, -0.023, 15.409], [-3.714, 3.252, 15.411], [-0.783, -0.022, 15.413], [-6.756, -0.005, 15.41], [-6.752, 3.242, 15.446], [-5.248, 4.779, 17.33], [-2.257, 4.779, 17.389], [-8.269, 4.779, 17.331], [-5.258, 1.616, 17.326], [-2.259, 1.618, 17.331], [-8.261, 1.617, 17.325], [-3.763, 0.041, 18.849], [-0.753, 0.041, 18.848], [-6.759, 0.037, 18.844], [-3.762, 3.197, 18.85], [-0.753, 3.197, 18.849], [-6.758, 3.2, 18.844], [-5.257, 4.785, 20.686], [-2.255, 4.785, 20.687], [-8.253, 4.785, 20.684], [-5.256, 1.623, 20.688], [-2.254, 1.622, 20.689], [-8.255, 1.623, 20.687], [-3.755, 0.041, 21.028], [-0.754, 0.041, 21.026], [-6.755, 0.043, 21.025], [-3.756, 3.204, 21.027], [-0.754, 3.204, 21.026], [-6.755, 3.202, 21.025], [-5.257, 4.789, 22.959], [-2.255, 4.786, 22.954], [-8.256, 4.786, 22.955], [-5.257, 1.623, 22.961], [-2.255, 1.626, 22.956], [-8.257, 1.626, 22.955], [-3.755, 0.044, 23.29], [-0.756, 0.044, 23.292], [-6.76, 0.044, 23.29], [-3.758, 3.206, 23.289], [-0.756, 3.206, 23.288], [-6.757, 3.206, 23.289], [-5.26, 4.783, 25.142], [-2.264, 4.785, 25.137], [-8.257, 4.785, 25.138], [-5.26, 1.628, 25.144], [-2.264, 1.626, 25.137], [-8.257, 1.626, 25.137], [-3.772, 0.044, 26.619], [-0.76, 0.044, 26.651], [-6.748, 0.043, 26.619], [-3.769, 3.206, 26.666], [-0.76, 3.208, 26.619], [-6.752, 3.207, 26.667]]}, "structure_relaxed_in_r2scan": {"lattice_angstrom": [[0.0, 6.324, 0.0], [-9.002, 0.0, 0.0], [1.5, -1.443, 43.681]], "species": ["Ta", "Ta", "Ta", "Ta", "Ta", "Ta", "N", "N", "N", "N", "N", "N", "N", "N", "N", "N", "Ta", "N", "N", "Ta", "Ta", "Ta", "Cd", "Se", "Se", "Te", "Te", "Cd", "Cd", "Se", "Cd", "Se", "Cd", "Cd", "Te", "Cd", "Te", "Se", "Cd", "Se", "Cd", "Cd", "Te", "Cd", "Te", "Se", "Cd", "Se", "Cd", "Cd", "Te", "Cd", "Te", "Se", "Cd", "Se", "Cd", "Cd", "Cd", "Te", "Te", "Se", "Se", "Cd", "Ta", "Ta", "N", "N", "N", "N", "N", "N", "Ta", "Ta", "Ta", "N", "N", "N", "N", "N", "N", "Ta", "Ta", "Ta", "Ta", "Ta", "Ta", "Mo", "Mo", "Mo", "Mo", "Mo", "Mo", "Mo", "Mo", "Mo", "Mo", "Mo", "Mo", "Ta", "Ta", "Ta", "Ta", "Ta", "Ta", "N", "N", "N", "N", "N", "N", "N", "N", "N", "N", "N", "N", "Ta", "Ta", "Ta", "Ta", "Ta", "Ta", "Mo", "Mo", "Mo", "Mo", "Mo", "Mo", "Mo", "Mo", "Mo", "Mo", "Mo", "Mo"], "cartesian_positions_angstrom": [[-3.774, 3.061, -15.14], [-0.744, 3.061, -15.14], [-3.783, -0.094, -15.132], [-0.736, -0.094, -15.132], [-6.76, -0.021, -15.07], [-6.761, 2.992, -15.06], [-2.26, 4.654, -14.926], [-2.259, 1.475, -14.933], [-5.267, 4.651, -14.899], [-8.252, 4.652, -14.899], [-5.255, 1.487, -14.899], [-8.265, 1.486, -14.9], [-3.617, 3.127, -13.009], [-0.902, 3.127, -13.01], [-3.629, -0.167, -12.967], [-0.89, -0.167, -12.967], [-2.259, 1.47, -12.925], [-6.76, 3.314, -12.903], [-6.76, 5.992, -12.834], [-5.186, 4.658, -12.779], [-8.333, 4.658, -12.779], [-2.259, 4.621, -12.346], [-6.759, 1.529, -11.679], [-0.302, 4.376, -10.442], [-4.215, 4.375, -10.442], [-2.256, 1.59, -9.396], [-6.757, 1.488, -8.932], [-4.399, -0.006, -8.672], [-0.114, -0.006, -8.672], [-4.446, 4.645, -6.615], [-6.755, 3.347, -6.747], [-0.062, 4.645, -6.615], [-2.254, 3.092, -6.947], [-4.501, 6.213, -4.5], [-6.751, 1.58, -4.5], [0.0, 6.213, -4.5], [-2.25, 1.58, -4.5], [-4.501, 4.744, -2.25], [-6.751, 3.273, -2.25], [0.0, 4.744, -2.25], [-2.25, 3.273, -2.25], [-4.501, 6.213, 0.0], [-6.751, 1.58, 0.0], [0.0, 6.213, 0.0], [-2.25, 1.58, 0.0], [-4.501, 4.744, 2.25], [-6.751, 3.273, 2.25], [0.0, 4.744, 2.25], [-2.25, 3.273, 2.25], [-4.501, 6.213, 4.5], [-6.751, 1.58, 4.5], [0.0, 6.213, 4.5], [-2.25, 1.58, 4.5], [-4.493, 4.664, 6.651], [-6.753, 3.196, 6.858], [-0.012, 4.664, 6.651], [-2.253, 3.169, 6.854], [-4.676, 0.106, 8.598], [-8.834, 0.106, 8.598], [-2.254, 1.46, 9.187], [-6.754, 1.757, 9.309], [-4.756, 4.544, 10.526], [-8.752, 4.547, 10.528], [-2.252, 3.88, 10.847], [-8.423, 4.824, 12.976], [-5.089, 4.795, 12.975], [-6.761, -0.07, 13.051], [-6.756, 3.292, 13.186], [-0.718, 0.113, 13.193], [-3.804, 0.108, 13.197], [-3.798, 3.107, 13.176], [-0.718, 3.11, 13.18], [-5.374, 1.602, 13.25], [-8.148, 1.61, 13.25], [-2.26, 1.588, 13.255], [-8.285, 4.748, 15.181], [-5.236, 4.759, 15.182], [-2.259, 4.808, 15.212], [-2.259, 1.576, 15.23], [-5.273, 1.627, 15.217], [-8.245, 1.633, 15.217], [-0.811, 3.294, 15.361], [-3.746, -0.062, 15.415], [-3.712, 3.291, 15.362], [-0.768, -0.06, 15.416], [-6.764, -0.077, 15.353], [-6.755, 3.295, 15.445], [-5.261, 4.786, 17.332], [-2.26, 4.786, 17.382], [-8.26, 4.784, 17.331], [-5.255, 1.617, 17.292], [-2.259, 1.63, 17.301], [-8.265, 1.618, 17.29], [-3.762, 0.045, 18.843], [-0.758, 0.045, 18.843], [-6.761, 0.041, 18.842], [-3.765, 3.201, 18.848], [-0.755, 3.201, 18.846], [-6.76, 3.195, 18.835], [-5.257, 4.784, 20.689], [-2.259, 4.784, 20.692], [-8.262, 4.783, 20.687], [-5.259, 1.622, 20.691], [-2.259, 1.622, 20.688], [-8.26, 1.623, 20.69], [-3.762, 0.04, 21.019], [-0.756, 0.04, 21.018], [-6.76, 0.04, 21.016], [-3.76, 3.202, 21.022], [-0.759, 3.202, 21.018], [-6.76, 3.202, 21.015], [-5.26, 4.784, 22.947], [-2.259, 4.784, 22.945], [-8.26, 4.784, 22.942], [-5.26, 1.62, 22.948], [-2.258, 1.621, 22.942], [-8.261, 1.621, 22.942], [-3.759, 0.041, 23.289], [-0.758, 0.041, 23.287], [-6.761, 0.04, 23.288], [-3.761, 3.202, 23.289], [-0.759, 3.202, 23.285], [-6.759, 3.201, 23.287], [-5.261, 4.784, 25.131], [-2.263, 4.78, 25.127], [-8.258, 4.78, 25.126], [-5.261, 1.621, 25.133], [-2.264, 1.624, 25.126], [-8.257, 1.624, 25.125], [-3.762, 0.04, 26.616], [-0.76, 0.039, 26.633], [-6.759, 0.04, 26.616], [-3.774, 3.202, 26.656], [-0.76, 3.204, 26.609], [-6.747, 3.203, 26.656]]}}], "notes_on_the_results": {"notes": ["at electron barriers under 0.14 eV the Fermi level is inside r²SCAN's own conduction band, whose electrons may hold the barrier up", "the search could add or remove atoms at the chemical potentials given, as if from a reservoir, and the interface energy includes what that gained; had the two crystals been their only source, with pure elements left over or the alloy's proportions shifted, the same cells would give 2.48 J/m², or less if those elements reacted in turn"]}, "run_times": ["structure search with the learned potential PET-MAD (135 atoms): 645 s on 16 vCPUs (AMD EPYC).", "r²SCAN relaxation in our DFT code (135 atoms): 310 s on 16 vCPUs (Intel Xeon).", "r²SCAN single point in our DFT code (135 atoms): 1,351 s on 16 vCPUs (Intel Xeon)."]}